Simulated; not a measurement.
{"formula": "NdP3O9", "space_group": "C222_1", "property": "piezoelectric response", "method": {"name": "r²SCAN, from the Berry phases and stresses of strained cells, the Born charges and the vibrations at Γ, at 0 K", "program": "our DFT code", "known_error": "In our tests of r²SCAN on three crystals like wurtzite, d₃₃ was 2 to 20% from the measured one, and a soft crystal's coefficients, or those whose electrons' and atoms' parts largely cancel, can be much further off; none of those tests used our PAW files with 4f in the core."}, "notes": ["The coefficients are the independent ones of one domain, in Voigt's notation, with x along a and y in the plane of a and b. e is for a held strain, and d for a free crystal. Both change sign in the inverted crystal.", "The remaining notes are on the crystal's structure and ground state.", "Nd is calculated as trivalent, with its 4f electrons held in the core, so their moment and levels are left out. Its PAW file is pslibrary's, regenerated with an added f projector that was set by agreement with VASP.", "The gap in r²SCAN is usually too narrow, but the 4f levels that are left out, above all Pr's and Tb's, can really lie inside a wide gap, and make the real one narrower still."], "caution": "Some of these results are doubtful; see the notes after them.", "values": {"largest_longitudinal_e_C_per_m2": 0.02, "largest_longitudinal_d_pC_per_N": 0.7, "largest_shear_d_pC_per_N": null, "size_of_hydrostatic_d_pC_per_N": 0.0, "largest_longitudinal_g_mV_m_per_N": null, "largest_thickness_coupling_k2_percent": 0.0, "largest_shear_thickness_coupling_k2_percent": 0.3, "largest_clamped_film_e31f_C_per_m2": 0.12, "largest_harvesting_figure_GPa": 0.27, "e_C_per_m2": {"e14": -0.01, "e25": -0.11, "e36": 0.07}, "d_pC_per_N": null, "elastic_constants_GPa": {"C11": 178, "C12": 72.1, "C13": 30.4, "C22": 163, "C23": 13.9, "C33": 135, "C44": 14.7, "C55": 20.5, "C66": 30.0}}, "structure": {"cell": {"a": 8.556, "b": 11.214, "c": 7.319}, "sites": [["Nd", "4a", 0.1235, 0, 0], ["P", "4a", 0.7485, 0, 0], ["P", "8c", 0.01, 0.3254, 0.4535], ["O", "4b", 0, 0.3763, 0.25], ["O", "8c", 0.0202, 0.1957, 0.0404], ["O", "8c", 0.1384, 0.3911, 0.9564], ["O", "8c", 0.1531, 0.02, 0.6677], ["O", "8c", 0.1546, 0.3732, 0.5374]], "relaxed_in": "r²SCAN", "starting_structure": "a measured one from the Crystallography Open Database"}, "ground_state": {"method": "r²SCAN", "program": "our DFT code", "energy_above_hull_meV_per_atom": 0, "magnetic_order_without_4f_moments": "none"}, "notes_on_the_results": {"notes": ["Strain coefficients, for a free crystal, as calculated but too unsure to count: d₁₄ = −0.6, d₂₅ = −5.3 and d₃₆ = 2.3 pC/N.", "The longitudinal e is largest in size along (x, y, z) = (0.58, 0.58, 0.58), at −0.02 C/m². Of that, +0.07 comes from the electrons with the atoms held, and −0.09 from the atoms' shifts, to which the vibration at 998 cm⁻¹ (80% O and 20% P, by kinetic energy) gives −0.09.", "A plate's most nearly longitudinal thickness vibration has a coupling k² of under 0.1%, however the plate is cut. A shear thickness vibration's k² is up to 0.3%, with the normal along (x, y, z) = (0.66, 0.75, 0.00). Its motion is along (x, y, z) = (0.00, 0.00, 1.00), with an e of 0.06 C/m² in size and a stiffness at zero field of 17.2 GPa. The static permittivity along that normal is 6.6.", "In a film that its substrate holds in the plane, the transverse coefficient e₃₁,f, which is the charge on its faces for a stretch in the plane, is up to 0.12 C/m² in size, with the film's normal along (x, y, z) = (0.32, 0.89, 0.32). With that normal, e₃₁,f is +0.12 C/m² for a stretch along (x, y, z) = (−0.63, −0.05, 0.77), against −0.07 for one across that. Of the +0.12, −0.11 comes from the electrons with the atoms held, and +0.23 from the atoms' shifts, to which the vibration at 998 cm⁻¹ (80% O and 20% P, by kinetic energy) gives +0.27. The harvesting figure e₃₁,f²/ε is up to 0.27 GPa, with the normal along (x, y, z) = (0.30, 0.90, 0.31), where the film's relative permittivity is 6.3.", "The strain coefficients d are too unsure to count one by one, since together they would change by more than a quarter with C₁₁, C₂₂, … C₆₆ each 1 GPa stiffer and the vibrations stiffer by their likely error. Most of that change comes from the vibrations, the lowest of which is at 44 cm⁻¹. So stiffened, a plate's largest voltage coefficient g would be 4.7 mV m/N and the largest shear coefficient would be 3.3 pC/N. The largest longitudinal d is less sensitive, and is 0.7 pC/N in size, with the field along (x, y, z) = (0.58, 0.58, 0.58). The crystal isn't polar, so an equal pressure on all sides gives no polarisation.", "Those oversensitive figures came out as follows: a plate's largest g 11.5 mV m/N and the largest shear coefficient 5.3 pC/N.", "The electrons' and the atoms' parts largely cancel, so e and the figures that follow from it are rough.", "The remaining notes are on the crystal's structure and ground state.", "Learned potentials relaxed some other structures of this formula and put them higher, and DFT didn't calculate them, so one may still be lower."]}, "run_times": {"this_property": ["Our DFT code, r²SCAN DFPT Γ-point phonons, permittivity and Born charges with their ground state (26 atoms, 32 k-points): 11 min on 16 vCPUs (AMD EPYC).", "Our DFT code, r²SCAN single point with Berry-phase polarisation (26 atoms, 4×4×4 k-mesh): 35 s on 4 vCPUs (AMD EPYC).", "Our DFT code, r²SCAN single point with Berry-phase polarisation, 6 runs (26 atoms, 4×4×4 k-mesh): 12 to 15 s each on 16 vCPUs (AMD EPYC), summing to 85 s.", "Together these used 3.4 vCPU-hours."]}}